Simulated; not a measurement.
{"formula": "Pr2O2Te", "space_group": "I4/mmm", "property": "point defect", "of": {"defect": "Sm on Pr's site"}, "method": {"name": "HSE06 supercell at one k-point, with the atoms held where r²SCAN left them after a search in PBEsol, and corrected for its size, with the 4f electrons of Sm held in the core, as many as Sm³⁺ has", "program": "VASP 6.6.1, with our DFT code for the band gap and the permittivities, and pydefect 0.10.1 for the correction", "known_error": "This sort of defect wasn't checked systematically, but donors' levels deeper than 0.1 eV were 0.3 eV from measured ones on average, and anion vacancies' 0.5 eV; any level at which the 4f shell of Sm gains or loses an electron is missing, and so is any charge that needs one; it binds localised holes less deeply than our study in r²SCAN, by up to 2 eV in the widest gaps."}, "notes": ["Charges from +2 to −2 were calculated, in a supercell of 60 atoms whose images lie 11.6 Å apart. There, at one mean-value k-point, away from Γ, VASP relaxed 13 defect structures with PBEsol, and then, with r²SCAN, the best at each charge that the defect held. A relaxation stops, often at its first step in the second functional, once it is predicted to gain under 4 meV more in the first or 8 meV in the second, and that gain is counted. One that runs out of steps may have up to 50 meV left. The size correction (after Kumagai and Oba) uses a static permittivity of 14 to 23 by axis.", "An electron that might trap itself beside it wasn't sought. Only the nearest neighbours are listed, so longer bonds may be left out.", "The remaining notes are on the crystal's structure and ground state.", "Pr is calculated as trivalent, with its 4f electrons held in the core, so their moment and levels are left out. Its PAW file is pslibrary's, regenerated with an added f projector that was set by agreement with VASP.", "Pr's filled 4f level can really lie above the anions' bands, and narrow the gap greatly.", "The gap in r²SCAN is usually too narrow, unless a real 4f level lies inside it.", "With spin–orbit coupling a gap in r²SCAN is usually too narrow, so it needn't be nearer the real one than the gap without.", "The ground state's values with spin–orbit coupling are our DFT code's without it, plus the changes that VASP finds in r²SCAN, since our DFT code can't add it with our PAW files that hold 4f electrons in the core."], "caution": "Some of these results are doubtful; see the notes after them.", "values": {"host_band_gap_eV": 2.36, "stable_charges": null, "transition_levels": [{"charges": "+1/0", "above_valence_band_eV": null, "below_conduction_band_eV": null}]}, "structure": {"cell": {"a": 4.097, "c": 13.063}, "sites": [["Pr", "4e", 0, 0, 0.3406], ["O", "4d", 0, 0.5, 0.25], ["Te", "2a", 0, 0, 0]], "relaxed_in": "r²SCAN", "starting_structure": "a measured one from the Crystallography Open Database"}, "ground_state": {"method": "r²SCAN", "program": "our DFT code", "energy_above_hull_meV_per_atom": 0, "magnetic_order_without_4f_moments": "none"}, "notes_on_the_results": {"notes": ["VASP then ran HSE06 on two of the defect's structures and on the perfect cell, with the atoms held. Those are the states that were stable in r²SCAN or might become so, and the hybrid hasn't tested any other charge. The valence-band top is the perfect cell's highest level, moved by r²SCAN's step from its k-point to the true top, and the gap of 2.4 eV is HSE06's by our DFT code. These values leave out spin–orbit coupling, which narrows the ground state's gap by 0.12 eV. The 4f electrons of Pr are held in the core, so any band edge, level or trapping that they would bring is left out.", "A carrier is widely spread in the hybrid. In so small a cell its exchange with itself and the size correction then make its level too deep, so that isn't settled.", "As the Fermi level rises through the gap, the defect's charge seems to go from +1 to 0. (+1/0) isn't settled, and came out 0.08 eV above the valence-band top and 2.28 eV below the conduction-band bottom. No negative state was found to be stable in the gap.", "Counting from the valence-band top, the study from r²SCAN's energies, in the same gap, has (+1/0) at 0.03 eV. That study's energy at a charge of +1 isn't plain r²SCAN's, whose self-interaction tends to spread a carrier. The trapped hole's energy is taken from its orbital, as calculated in the same structure without that carrier.", "At a charge of 0, it has 4 O at 2.30 Å, where Pr had 4 O at 2.37 Å. At a charge of +1, with one unpaired electron and 80% of the atoms' spin on three Te, it has 4 O at 2.28 to 2.31 Å, where Pr had 4 O at 2.37 Å.", "At a charge of +1 a carrier has a wide orbital, which in so small a cell gains up to 0.10 eV too much by exchange with itself, so it may be bound that much less.", "The 4f electrons of Sm are held in the core, so any band edge, level or trapping that they would bring is left out. A real Pr ion may take a hole itself, and turn tetravalent, so a state or level that has holes on other atoms may not be real.", "The remaining notes are on the crystal's structure and ground state.", "The ground state's band edges weren't searched for again with spin–orbit coupling, so its gap with that may be too wide."]}, "run_times": {"this_property": ["Our DFT code, r²SCAN single point (5 atoms, 100 k-points): 9 s on 4 vCPUs (Intel Xeon).", "Our DFT code, HSE06 single point with band energies (5 atoms, 147 k-points, bands at 4 k-points): 44 s on 16 vCPUs (AMD EPYC).", "Our DFT code, r²SCAN single point with band energies (5 atoms, 147 k-points, bands at 4 k-points): 11 s on 4 vCPUs (Intel Xeon).", "Our DFT code, r²SCAN DFPT Γ-point phonons, permittivity and Born charges with their ground state (5 atoms, 147 k-points, 256-point k-mesh for the field's response in a reduced basis, 1,872-point k-mesh for the sum of the electric susceptibility): 3.2 min on 4 vCPUs (Intel Xeon).", "pydefect, finite-size charge corrections, 15 runs: 2 to 5 s each on 4 vCPUs (Intel Xeon), summing to 44 s.", "Its runs, timed or not, include those on the perfect crystal, and the semilocal search for the defect's structures."]}}